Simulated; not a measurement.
{"formula": "Sr6Al7O16F", "space_group": "I-42d", "property": "point defect", "of": {"defect": "Ce on Sr's site", "site": ["Sr", "8c", 0, 0, 0.2993]}, "method": {"name": "r²SCAN supercell at one k-point, searched from several starting structures in PBEsol, corrected for its size, and set against HSE06's band edges", "program": "VASP 6.6.1, with our DFT code for the band edges and the permittivity, and pydefect 0.10.1 for the correction", "known_error": "Levels of a 4f shell weren't checked against measurement, but in r²SCAN Eu's lay 1.1 and 2.9 eV nearer the valence band, in two crystals, than an empirical model of spectra puts them; formation energies were 0.5 eV off for Schottky and Frenkel pairs, nearly all in halides, and a like calculation of neutral oxygen vacancies was 0.8 eV off."}, "notes": ["Each charge's spin was chosen at a k-point that splits degenerate levels, and in PBEsol unless another came close there, so a higher one may be the true one. Only the nearest neighbours are listed, so longer bonds may be left out.", "The remaining notes are on the crystal's structure and ground state.", "The gap in r²SCAN is typically 20 to 30% too narrow, by our tests."], "caution": "Some of these results are doubtful; see the notes after them.", "structure": {"cell": {"a": 12.376, "c": 12.187}, "sites": [["Sr", "8c", 0, 0, 0.2993], ["Sr", "8d", 0.1057, 0.25, 0.125], ["Sr", "8d", 0.6403, 0.25, 0.125], ["Al", "4a", 0, 0, 0], ["Al", "8d", 0.3731, 0.25, 0.125], ["Al", "16e", 0.0163, 0.7301, 0.392], ["O", "16e", 0.0378, 0.2021, 0.7262], ["O", "16e", 0.048, 0.6021, 0.3373], ["O", "16e", 0.0669, 0.1907, 0.3119], ["O", "16e", 0.1474, 0.7153, 0.8309], ["F", "4b", 0, 0, 0.5]], "relaxed_in": "r²SCAN", "starting_structure": "a guess, made by putting other elements into another crystal's structure, and relaxing or resizing it with learned potentials"}, "values": {"stable_charges": null, "transition_levels": null, "formation_energy_with_fermi_level_at_valence_band_top_eV": null, "formation_energy_with_fermi_level_in_mid_gap_eV": null}, "ground_state": {"method": "r²SCAN", "program": "our DFT code", "energy_above_hull_meV_per_atom": 1, "magnetic_order": "none"}, "notes_on_the_results": {"notes": ["Charges from +2 to −2 were calculated, in a supercell of 60 atoms whose images lie 10.7 Å apart. There, at one mean-value k-point, away from Γ, VASP relaxed 22 defect structures with PBEsol, and then, with r²SCAN, the best at each charge that the defect held. A relaxation stops, often at its first step in the second functional, once it is predicted to gain under 4 meV more in the first or 8 meV in the second, and that gain is counted. One that runs out of steps may have up to 50 meV left. The size correction (after Kumagai and Oba) uses a static permittivity of 9.0 to 9.4 by axis. Of three sites it is on the one that is lowest at a charge of +2, by 0.28 and 0.55 eV in PBEsol. Its other charges were started only there, and on another site its levels may differ.", "The band edges are HSE06's, by our DFT code, 5.3 eV apart. Aligned by the mean electrostatic potential, HSE06's valence-band top lies 0.79 eV below r²SCAN's, and its conduction-band bottom 0.30 eV above r²SCAN's, whose gap is 4.17 eV with the supercell's settings. Unless it is said below, a deep level stays put while those edges move, so its depth changes by that edge's shift.", "The defect's levels aren't settled, since at a charge of 0 and −2 a run didn't finish or didn't settle.", "The study goes on without counting those runs of the defect, so none of the numbers below is settled. That leaves no calculated state at a charge of −2, though one there may be stable. It may lie far lower, so any formation energy below may be far too high, and any charge beyond those that were calculated is a guess. As the Fermi level rises through the gap, the defect's charge goes from +2 to +1, then 0. (+2/+1) lies 2.16 eV above the valence-band top and 3.11 eV below the conduction-band bottom. (+1/0) lies 5.26 eV above the valence-band top and 0.01 eV below the conduction-band bottom. At a charge of 0 the electron has a wide orbital made of the band's own states, so that electron's energy is counted from the conduction-band bottom, and moves with it from r²SCAN to HSE06.", "At a charge of +2, it has 1 F at 2.16 Å and 6 O at 2.23 to 2.56 Å, where Sr had 1 F at 2.45 Å and 6 O at 2.51 to 2.94 Å. At a charge of +1, with one unpaired electron and 97% of the atoms' spin on one Ce, it has 1 F at 2.30 Å and 6 O at 2.38 to 2.73 Å, where Sr had 1 F at 2.45 Å and 6 O at 2.51 to 2.94 Å. At a charge of 0, with two unpaired electrons and 85% of the atoms' spin on one Ce, it has 1 F at 2.35 Å and 6 O at 2.37 to 2.73 Å, where Sr had 1 F at 2.45 Å and 6 O at 2.51 to 2.94 Å.", "Formation energy, not settled: −1.44 eV with the Fermi level in mid-gap (−6.22 eV at the valence-band top and 1.19 eV at the conduction-band bottom), under the conditions of growth that favour the defect most, with chemical potentials, counted from the elements at 0 K, of −1.22 eV for Ce and −0.74 eV for Sr, in equilibrium with solid Sr₃Al₄O₉ (structure by analogy), solid Sr₂Al₃O₆F (structure by analogy), solid Sr₃AlO₄F from the Materials Project, solid Sr₆Al₇O₁₆ (structure by analogy) and solid SrCeAlO₄ from the Materials Project. Where the energy is below zero, the defect would form until it had moved the Fermi level.", "At a charge of +2 the defect can capture an electron from the conduction-band bottom, which frees 3.11 eV. Its luminescence isn't settled, since its levels aren't, so these numbers are only for information. The atoms then move, by 2.6 amu^½ Å in mass-weighted distance, and give 1.25 eV to phonons, so the emission peaks at 1.86 eV. Of that relaxation, 0.53 eV is the correction for the cell's size, mostly for the ions' polarisation beyond it. The motion and its forces are only those within the cell. By the forces that set off that motion, the phonons' mean energy is 64 meV, and so the Huang–Rhys factor is 20. That makes the band 0.66 eV wide at half its height in the cold, and 0.72 eV at 300 K. The two states' parabolas cross 0.69 eV up, which is the classical barrier to capture without light. Any error in HSE06's gap passes into these energies.", "At a charge of 0 at least one starting structure didn't settle, or rearranged the whole cell, and is left out. Where Ce has a partly filled d or f shell, its levels are less sure, since r²SCAN misplaces such a shell. Spin–orbit coupling is left out, though it is strong in the f shell of Ce."]}, "run_times": {"this_property": ["Our DFT code, r²SCAN single point (60 atoms, 16 k-points): 46 s on 4 vCPUs (Intel Xeon).", "Our DFT code, HSE06 single point (60 atoms, 2×2×2 k-mesh): 3.4 min on 32 vCPUs (Intel Xeon).", "Our DFT code, r²SCAN single point with band energies (60 atoms, 3×3×3 k-mesh, bands at 4 k-points): 20 s on 16 vCPUs (Intel Xeon).", "Our DFT code, r²SCAN DFPT Γ-point phonons, permittivity and Born charges with their ground state (60 atoms, 16 k-points, further k-points of its own for the field's response): 4.0 min on 16 vCPUs (Intel Xeon).", "pydefect, finite-size charge corrections, 22 runs: 1 to 4 s each on 4 vCPUs, summing to 58 s.", "Its runs, timed or not, include those on the perfect crystal, and any on an element, but not those behind its hull of competing phases."]}}